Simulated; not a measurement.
{"formula": "C20H13BrO2S", "space_group": "P-1", "property": "spin–orbit splittings at the band edges", "method": {"name": "r²SCAN with spin–orbit coupling", "program": "dft", "known_error": "In our tests on 11 semiconductors with no atom heavier than tellurium, r²SCAN's split-off energies were typically 5% under the measured ones (in Carrier and Wei, arXiv:cond-mat/0403409), while its gaps are usually too narrow, and its spin splittings have had only one test against measurement (Sakano et al., arXiv:1205.3005)."}, "notes": ["The bands, and so the gap, were made self-consistent with spin–orbit coupling, with no atom moved.", "The crystal has an inversion, which with time reversal keeps every level twofold, so no band's spins are split.", "Coordinates of k are in the reciprocal axes of the conventional cell.", "The remaining notes are on the crystal's structure and ground state.", "In a crystal of molecules, the gap in r²SCAN+rVV10 was typically 35 to 45% narrower than by G₀W₀ in our tests."], "structure": {"cell": {"a": 8.174, "b": 9.217, "c": 11.513, "alpha": 73.38, "beta": 83.54, "gamma": 68.18}, "sites": [["C", "2i", -0.01, -0.0019, 0.193], ["C", "2i", 0.0217, 0.5578, 0.6903], ["C", "2i", 0.0548, 0.9285, 0.7124], ["C", "2i", 0.0767, 0.3018, 0.2767], ["C", "2i", 0.1089, 0.5169, 0.1368], ["C", "2i", 0.1422, 0.0218, 0.86], ["C", "2i", 0.1398, 0.5205, 0.5906], ["C", "2i", 0.1505, 0.6422, 0.4876], ["C", "2i", 0.161, 0.348, 0.1632], ["C", "2i", 0.1686, 0.6097, 0.0374], ["C", "2i", 0.2264, 0.8788, 0.6674], ["C", "2i", 0.2466, 0.3593, 0.5964], ["C", "2i", 0.2667, 0.604, 0.3944], ["C", "2i", 0.2738, 0.2669, 0.0829], ["C", "2i", 0.2843, 0.5285, 0.9593], ["C", "2i", 0.3146, 0.9701, 0.8176], ["C", "2i", 0.357, 0.8997, 0.7211], ["C", "2i", 0.3328, 0.3606, 0.983], ["C", "2i", 0.3632, 0.3219, 0.503], ["C", "2i", 0.3744, 0.4442, 0.4017], ["H", "2i", 0.0654, 0.7671, 0.4788], ["H", "2i", 0.1115, 0.079, 0.9339], ["H", "2i", 0.1262, 0.957, 0.1629], ["H", "2i", 0.1303, 0.7394, 0.0206], ["H", "2i", 0.2388, 0.2638, 0.6749], ["H", "2i", 0.2734, 0.7003, 0.3162], ["H", "2i", 0.2576, 0.8246, 0.5918], ["H", "2i", 0.3142, 0.1372, 0.0992], ["H", "2i", 0.3369, 0.5953, 0.8808], ["H", "2i", 0.4155, 0.9887, 0.8581], ["H", "2i", 0.4474, 0.1965, 0.5115], ["H", "2i", 0.4665, 0.4166, 0.3287], ["H", "2i", 0.4915, 0.8642, 0.6876], ["O", "2i", -0.004, 0.5734, 0.2235], ["O", "2i", 0.2869, -0.0025, 0.317], ["S", "2i", 0.1131, 0.0979, 0.3588], ["Br", "2i", 0.5099, 0.7439, 0.1277]], "relaxed_in": "r²SCAN+rVV10", "starting_structure": "a measured one from the Crystallography Open Database"}, "values": {"r²SCAN_gap_without_the_coupling_eV": 2.7, "r²SCAN_gap_with_the_coupling_eV": 2.71, "valence_top_at": "near k = (0.25, 0.08, 0.08)", "conduction_bottom_at": "near k = (0.08, 0.46, −0.21)", "valence_spin_splitting_meV": 0, "valence_spin_splitting_coefficient_α_eV_Å": 0, "conduction_spin_splitting_meV": 0, "conduction_spin_splitting_coefficient_α_eV_Å": 0}, "ground_state": {"method": "r²SCAN+rVV10", "program": "dft", "energy_above_hull_meV_per_atom": 247, "magnetic_order": "none"}, "notes_on_the_results": {"notes": ["Without the coupling, neither edge is a threefold level that lies clear of the other bands, so no split-off energy is given.", "The remaining notes are on the crystal's structure and ground state.", "Its volume ends 7% smaller than in the measured structure from which it began. The calculation leaves out thermal and zero-point expansion."]}, "run_times": {"this_property": ["r²SCAN single point, 2 runs (74 atoms): 6 s (18 k-points) and 41 s (60 k-points) on 16 vCPUs.", "r²SCAN single point with band energies, 3 runs (74 atoms, 18 k-points): from 19 s (bands at 67 k-points) to 31 s (bands at 30 k-points) on 16 vCPUs, summing to 79 s.", "r²SCAN+SOC single point with band energies (74 atoms, 18 k-points, with a search for the band edges over many further k-points): 34 s on 16 vCPUs (AMD EPYC).", "Together these used 43 vCPU-minutes."]}}